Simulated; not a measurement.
{"formula": "CuZn(OH)3Cl", "space_group": "P2_1/m", "property": "dielectric response", "method": {"name": "r²SCAN+rVV10 finite displacements for the vibrations and the Born charges, by forces and Berry phases, and HSE06 perturbation theory for the electronic permittivity, at 0 K, in its magnetic order", "program": "dft", "known_error": "In our tests of this method on magnetic insulators in which HSE06 gave a value, most of them with a U, the electronic permittivity was typically 5% from the measured one (12 crystals, whose mean errors reached 10%), and the static one typically 7% (15, many measured at room temperature, whose mean errors reached 21%), but no tested crystal was molecular or hydrogen-bonded or was made of layers or chains."}, "notes": ["Perturbation theory here doesn't take r²SCAN with spin, so the electronic permittivity is HSE06's, on the same structure.", "Harmonic stretches of bonds to H lie several per cent above the real ones.", "Any group that turns in the real crystal, and would add to the static permittivity, is held here in one orientation.", "The indices and the reflectance, at normal incidence, hold well below the gap and above the vibrations, and the polarisability is by Clausius and Mossotti's relation. A single permittivity is a mean over directions, and the single index and the reflectance follow from the mean electronic permittivity. The principal indices are listed lowest first, and the birefringence is their spread.", "Tensors have x along a and y in the plane of a and b, and a Born tensor is that of the atom at its site's listed position, with a row for each direction of the field. An element's sites are numbered in the structure's order.", "The listed frequencies are harmonic, at Γ and transverse, with each degenerate set given once. Stability away from Γ wasn't calculated.", "The remaining notes are on the crystal's structure and ground state.", "Without a U, the gap in r²SCAN+rVV10 of a compound with moments on an open d shell can be several times too narrow.", "r²SCAN+rVV10 can choose the wrong magnetic order, or give one to a crystal that really has none."], "structure": {"cell": {"a": 5.465, "b": 6.329, "c": 5.662, "beta": 91.62}, "sites": [["Cu", "2a", 0, 0, 0], ["Zn", "2e", 0.4902, 0.25, 0.0259], ["O", "2e", 0.1372, 0.25, 0.8464], ["O", "4f", 0.3213, 0.5169, 0.1554], ["H", "2e", 0.0978, 0.25, 0.6783], ["H", "4f", 0.3095, 0.5477, 0.3228], ["Cl", "2e", 0.7996, 0.25, 0.3582]], "relaxed_in": "r²SCAN+rVV10", "starting_structure": "a calculated one from the Materials Project"}, "values": {"static_permittivity": 6.83, "electronic_permittivity": 3.02, "ionic_permittivity": 3.81, "refractive_index": 1.74, "principal_refractive_indices": [1.716, 1.738, 1.759], "birefringence": 0.042, "reflectance_below_the_gap": 0.073, "electronic_polarisability_Å3_per_formula_unit": 9.4, "static_permittivity_tensor": [[7.29, 0, 0.21], [0, 7.13, 0], [0.21, 0, 6.06]], "electronic_permittivity_tensor": [[3.04, 0, 0.07], [0, 3.02, 0], [0.07, 0, 3.0]], "born_charges_e": [{"site": "Cu", "mean": 1.76, "tensor": [[1.84, -0.07, 0.14], [0.07, 1.91, -0.3], [0.05, -0.05, 1.54]]}, {"site": "Zn", "mean": 2.3, "tensor": [[2.71, 0, -0.07], [0, 2.41, 0], [0.17, 0, 1.78]]}, {"site": "O1", "mean": -1.28, "tensor": [[-1.14, 0, 0], [0, -1.57, 0], [-0.06, 0, -1.15]]}, {"site": "O2", "mean": -1.44, "tensor": [[-1.58, 0.01, -0.02], [-0.03, -1.4, -0.1], [-0.02, -0.01, -1.33]]}, {"site": "H1", "mean": 0.44, "tensor": [[0.38, 0, 0.18], [0, 0.28, 0], [0.24, 0, 0.66]]}, {"site": "H2", "mean": 0.48, "tensor": [[0.25, -0.05, -0.05], [-0.07, 0.42, 0.25], [-0.13, 0.28, 0.76]]}, {"site": "Cl", "mean": -1.3, "tensor": [[-1.14, 0, -0.12], [0, -1.06, 0], [-0.08, 0, -1.69]]}], "infrared_active_frequencies_cm-1": [101, 101, 118, 128, 135, 179, 191, 196, 223, 289, 340, 348, 368, 425, 455, 460, 496, 506, 702, 718, 804, 831, 846, 877, 3613, 3626, 3659], "permittivity_that_each_adds": [0.21, 0.1, 0.63, 0.71, 0.07, 0.84, 0.0, 0.02, 0.16, 0.15, 0.06, 0.16, 0.11, 0.04, 0.07, 0.04, 0.01, 0.07, 0.17, 0.12, 0.01, 0.01, 0.0, 0.02, 0.0, 0.01, 0.01], "other_optical_frequencies_cm-1": [91, 118, 119, 150, 182, 217, 222, 273, 322, 346, 370, 438, 462, 476, 478, 701, 709, 797, 820, 874, 892, 3616, 3624, 3660], "highest_polar_longitudinal_frequency_cm-1": 3695}, "ground_state": {"method": "r²SCAN+rVV10", "program": "dft", "energy_above_hull_meV_per_atom": 1, "magnetic_order": "antiferromagnetic"}, "notes_on_the_results": {"notes": ["Light that passes straight through the layers has indices of 1.738 and 1.742, which differ by 0.004.", "For a field straight across the layers the static permittivity is 6.06. Of the 3.81 that the ions add to the mean permittivity, 0.84 comes from the vibration at 179 cm⁻¹ (kinetic energy 73% Cl and 13% Zn), 0.71 from that at 128 cm⁻¹ (77% Cl and 13% Zn) and 0.63 from that at 118 cm⁻¹ (67% Cl and 23% Cu). The lowest vibration that adds 0.1 or more is at 101 cm⁻¹ (46% Zn and 44% Cu), and adds 0.21. The polar vibrations' mean frequency, weighted by what each adds and taken over inverse squares, is 154 cm⁻¹.", "The lowest optical vibration's kinetic energy is 91% Zn, and the highest one's 94% H.", "The structure's symmetry forbids piezoelectricity.", "For comparison, the crystal was relaxed again and calculated wholly in PBEsol, with a U of 7 eV on Cu, without dispersion forces. Its volume there is 0.2% smaller. Its gap on the k-mesh is then 1.94 eV. That gives a mean electronic permittivity of 3.54 and a static one of 8.05, with the lowest vibration at 89 cm⁻¹. That relaxation, and any run in PBEsol with phonons or Berry phases, count in this record's times, but not in its values."]}, "run_times": {"this_property": ["r²SCAN+rVV10 finite-difference Γ-point phonons with their ground state (36 atoms, 48 k-points, spin-polarised): 17 min on 16 vCPUs (AMD EPYC).", "r²SCAN+rVV10 single point with Berry-phase polarisation, 32 runs (36 atoms, 75 k-points, spin-polarised): 15 to 47 s each on 16 vCPUs (AMD EPYC), summing to 19 min.", "HSE06 single point (36 atoms, 18 k-points, spin-polarised): 56 s on 16 vCPUs (AMD EPYC).", "HSE06 DFPT permittivity and Born charges with their ground state (36 atoms, 18 k-points, further k-points of its own for the field's response, spin-polarised): 4.7 min on 32 vCPUs (AMD EPYC).", "PBEsol+U single point, 2 runs (36 atoms, 24 k-points, spin-polarised): 21 to 23 s each on 4 vCPUs (AMD EPYC).", "PBEsol+U search for the lowest filling of the orbitals (36 atoms, 8 k-points, spin-polarised, light settings): 25 s on 4 vCPUs (AMD EPYC).", "PBEsol+U relaxation, 2 runs (36 atoms, spin-polarised): 19 s (24 k-points, 9 steps) and 24 s (96 k-points, 2 steps) on 16 vCPUs (AMD EPYC).", "PBEsol+U single point with band energies, 2 runs (36 atoms, 96 k-points, spin-polarised): 25 s (bands at 31 k-points) and 35 s (bands at 81 k-points) on 16 vCPUs (AMD EPYC).", "PBEsol+U DFPT Γ-point phonons, permittivity and Born charges with their ground state (36 atoms, 48 k-points, further k-points of its own for the field's response, spin-polarised): 4.9 min on 16 vCPUs (AMD EPYC).", "Together these used 14 vCPU-hours."]}}